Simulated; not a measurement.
{"material": "amorphous Sc₀.₆Y₀.₄O₁.₅ on GaN", "family": "amorphous insulators on GaN and silicon carbide", "design": {"channel": "GaN", "host": "Sc", "guest": "Y", "share": 0.4, "nitrogen": 0}, "what": "one periodic stack of amorphous Sc₀.₆Y₀.₄O₁.₅ and GaN(0001), with two interfaces", "formula": "Ga120Sc25Y17H18N120O72", "method": "Quenched from the melt with the learned potential PET-MAD, and partly relaxed in r²SCAN with the channel's inner planes held. The barriers use this stack's line-up, HSE06 edges for the channel, and dielectric-dependent PBE0 edges for the vibrating glass. The channel is two mirrored halves, whose backs are capped with hydrogen and face each other across a gap.", "check_against_measurements": {"summary": "Barriers for holes were compared with 18 photoemission values from three groups, mostly of simple oxides on GaN. A change of insulator within one group's values was 0.63 eV off, against 1.03 eV for predicting no change, but among the metal oxides alone it was hardly better than predicting no change. Barriers for electrons failed the same check (1.6 eV off, no better than no change), and oxynitrides, the interface's own dipole and the other properties are unchecked.", "properties": {"barrier for holes": {"bar": "missed, with an error in a change of 0.63 eV, where 0.5 was allowed and predicting no change gives 1.03", "least_change_taken_as_resolved": "0.65 eV"}}, "failed": {"barrier for electrons": "an error in a change of 1.63 eV, against a bar of 0.50 and 1.60 for predicting no change"}}, "known_limit": "Against 12 measured cases on GaN and SiC, ten of this method's conduction edges were within about 0.8 eV, as often high as low. MgO's was about 3 eV too low, and that of an oxide of Al and Ti 1.5 eV too high. So a change in the barrier for electrons between insulators was no better than predicting none.", "caveats": ["By our own rule, a cell is partly crystallised if its cations' strongest Bragg peak is over half a perfect crystal's. Glassy ones have 0.15 to 0.4 of it, and some lie between.", "The hybrid's gaps of these glasses can miss those of real films by about 2 eV either way. Silica's is 9.9 eV against a measured 8.9 (Afanas'ev and Stesmans, 2000), and MgO's barriers on GaN are 2.3 eV for holes and 0.1 for electrons, against a measured 1.2 and 2.8 (Supardan and colleagues, 2019)."], "quench_ps": 13.8, "partly_crystallised": false, "strongest_bragg_peak_of_the_cations": 0.426, "barriers_ev": {"electrons": 1.566, "holes": 1.087}, "r2scan_gap_at_one_k_point_ev": 2.046, "largest_force_left_ev_angstrom": 0.196, "structure_from_learned_potential": {"lattice_angstrom": [[9.567, 5.524, 0.0], [-9.567, 5.524, 0.0], [0.0, 0.0, 44.934]], "sites_fractional": [["Ga", 0.9974, 0.4953, 0.6233], ["Ga", 0.1657, 0.8293, 0.6163], ["Ga", 0.0021, 0.0006, 0.625], ["Ga", 0.1669, 0.3325, 0.6253], ["Ga", 0.3378, 0.6693, 0.6263], ["Ga", 0.3325, 0.1646, 0.6265], ["Ga", 0.4981, 0.4974, 0.6249], ["Ga", 0.6685, 0.8286, 0.6236], ["Ga", 0.5021, 0.9996, 0.6243], ["Ga", 0.6644, 0.3302, 0.6236], ["Ga", 0.8291, 0.66, 0.6233], ["Ga", 0.8332, 0.1625, 0.6241], ["N", 0.1662, 0.6628, 0.6097], ["N", 0.3329, 0.9988, 0.6104], ["N", 0.1686, 0.1657, 0.6108], ["N", 0.3327, 0.4999, 0.6108], ["N", 0.5025, 0.8338, 0.6102], ["N", 0.4968, 0.3283, 0.6103], ["N", 0.6639, 0.6611, 0.6091], ["N", 0.8359, 0.9979, 0.6098], ["N", 0.6679, 0.1659, 0.6096], ["N", 0.8317, 0.4961, 0.6093], ["N", 0.9982, 0.8308, 0.6102], ["N", 0.0004, 0.3295, 0.6098], ["Ga", 0.167, 0.6641, 0.5658], ["Ga", 0.3355, 0.0024, 0.566], ["Ga", 0.1673, 0.167, 0.5672], ["Ga", 0.3333, 0.4999, 0.5673], ["Ga", 0.5003, 0.8331, 0.5669], ["Ga", 0.4995, 0.333, 0.5669], ["Ga", 0.6655, 0.6656, 0.5663], ["Ga", 0.8335, 0.9999, 0.5666], ["Ga", 0.6675, 0.167, 0.5665], ["Ga", 0.8329, 0.4992, 0.5663], ["Ga", 0.9979, 0.8333, 0.5659], ["Ga", 0.0002, 0.3321, 0.5667], ["N", 0.0, 0.5, 0.5524], ["N", 0.1667, 0.8333, 0.5524], ["N", 0.0, 0.0, 0.5524], ["N", 0.1667, 0.3333, 0.5524], ["N", 0.3333, 0.6667, 0.5524], ["N", 0.3333, 0.1667, 0.5524], ["N", 0.5, 0.5, 0.5524], ["N", 0.6667, 0.8333, 0.5524], ["N", 0.5, 0.0, 0.5524], ["N", 0.6667, 0.3333, 0.5524], ["N", 0.8333, 0.6667, 0.5524], ["N", 0.8333, 0.1667, 0.5524], ["Ga", 0.0, 0.5, 0.5088], ["Ga", 0.1667, 0.8333, 0.5088], ["Ga", 0.0, 0.0, 0.5088], ["Ga", 0.1667, 0.3333, 0.5088], ["Ga", 0.3333, 0.6667, 0.5088], ["Ga", 0.3333, 0.1667, 0.5088], ["Ga", 0.5, 0.5, 0.5088], ["Ga", 0.6667, 0.8333, 0.5088], ["Ga", 0.5, 0.0, 0.5088], ["Ga", 0.6667, 0.3333, 0.5088], ["Ga", 0.8333, 0.6667, 0.5088], ["Ga", 0.8333, 0.1667, 0.5088], ["N", 0.1667, 0.6667, 0.4946], ["N", 0.3333, 1.0, 0.4946], ["N", 0.1667, 0.1667, 0.4946], ["N", 0.3333, 0.5, 0.4946], ["N", 0.5, 0.8333, 0.4946], ["N", 0.5, 0.3333, 0.4946], ["N", 0.6667, 0.6667, 0.4946], ["N", 0.8333, 1.0, 0.4946], ["N", 0.6667, 0.1667, 0.4946], ["N", 0.8333, 0.5, 0.4946], ["N", 0.0, 0.8333, 0.4946], ["N", 1.0, 0.3333, 0.4946], ["Ga", 0.1667, 0.6667, 0.451], ["Ga", 0.3333, 1.0, 0.451], ["Ga", 0.1667, 0.1667, 0.451], ["Ga", 0.3333, 0.5, 0.451], ["Ga", 0.5, 0.8333, 0.451], ["Ga", 0.5, 0.3333, 0.451], ["Ga", 0.6667, 0.6667, 0.451], ["Ga", 0.8333, 1.0, 0.451], ["Ga", 0.6667, 0.1667, 0.451], ["Ga", 0.8333, 0.5, 0.451], ["Ga", 0.0, 0.8333, 0.451], ["Ga", 1.0, 0.3333, 0.451], ["N", 0.0, 0.5, 0.4368], ["N", 0.1667, 0.8333, 0.4368], ["N", 0.0, 0.0, 0.4368], ["N", 0.1667, 0.3333, 0.4368], ["N", 0.3333, 0.6667, 0.4368], ["N", 0.3333, 0.1667, 0.4368], ["N", 0.5, 0.5, 0.4368], ["N", 0.6667, 0.8333, 0.4368], ["N", 0.5, 0.0, 0.4368], ["N", 0.6667, 0.3333, 0.4368], ["N", 0.8333, 0.6667, 0.4368], ["N", 0.8333, 0.1667, 0.4368], ["Ga", 0.0, 0.5, 0.3932], ["Ga", 0.1667, 0.8333, 0.3932], ["Ga", 0.0, 0.0, 0.3932], ["Ga", 0.1667, 0.3333, 0.3932], ["Ga", 0.3333, 0.6667, 0.3932], ["Ga", 0.3333, 0.1667, 0.3932], ["Ga", 0.5, 0.5, 0.3932], ["Ga", 0.6667, 0.8333, 0.3932], ["Ga", 0.5, 0.0, 0.3932], ["Ga", 0.6667, 0.3333, 0.3932], ["Ga", 0.8333, 0.6667, 0.3932], ["Ga", 0.8333, 0.1667, 0.3932], ["N", 0.1667, 0.6667, 0.379], ["N", 0.3333, 1.0, 0.379], ["N", 0.1667, 0.1667, 0.379], ["N", 0.3333, 0.5, 0.379], ["N", 0.5, 0.8333, 0.379], ["N", 0.5, 0.3333, 0.379], ["N", 0.6667, 0.6667, 0.379], ["N", 0.8333, 1.0, 0.379], ["N", 0.6667, 0.1667, 0.379], ["N", 0.8333, 0.5, 0.379], ["N", 0.0, 0.8333, 0.379], ["N", 1.0, 0.3333, 0.379], ["H", 0.3333, 1.0, 0.3563], ["H", 0.1667, 0.1667, 0.3563], ["H", 0.3333, 0.5, 0.3563], ["H", 0.5, 0.8333, 0.3563], ["H", 0.6667, 0.6667, 0.3563], ["H", 0.6667, 0.1667, 0.3563], ["H", 0.8333, 0.5, 0.3563], ["H", 0.0, 0.8333, 0.3563], ["H", 1.0, 0.3333, 0.3563], ["Ga", 0.9987, 0.5002, 0.9999], ["Ga", 0.1691, 0.8387, 0.9998], ["Ga", 0.9989, 0.0015, 0.999], ["Ga", 0.1664, 0.3344, 0.999], ["Ga", 0.3329, 0.6682, 0.9993], ["Ga", 0.332, 0.1674, 0.9998], ["Ga", 0.4969, 0.5001, 0.9996], ["Ga", 0.6675, 0.8379, 0.0002], ["Ga", 0.4981, 0.0044, 0.9992], ["Ga", 0.6641, 0.3342, 0.0012], ["Ga", 0.8369, 0.669, 0.0011], ["Ga", 0.8324, 0.1664, 0.9999], ["N", 0.1653, 0.6682, 0.0134], ["N", 0.3329, 0.0029, 0.0146], ["N", 0.1658, 0.1676, 0.0139], ["N", 0.3321, 0.5012, 0.0142], ["N", 0.4998, 0.8368, 0.0137], ["N", 0.4974, 0.3342, 0.0143], ["N", 0.6666, 0.6683, 0.0132], ["N", 0.8337, 0.002, 0.0145], ["N", 0.6662, 0.1674, 0.0142], ["N", 0.8325, 0.5003, 0.0148], ["N", 0.0018, 0.8375, 0.0143], ["N", 0.9995, 0.3342, 0.0136], ["Ga", 0.1667, 0.667, 0.0573], ["Ga", 0.3335, 0.0005, 0.0578], ["Ga", 0.1666, 0.1668, 0.0573], ["Ga", 0.3331, 0.5, 0.0575], ["Ga", 0.4999, 0.8339, 0.0573], ["Ga", 0.4993, 0.3333, 0.0578], ["Ga", 0.6665, 0.6668, 0.0574], ["Ga", 0.8338, 0.0004, 0.0578], ["Ga", 0.6666, 0.1663, 0.0577], ["Ga", 0.8335, 0.5, 0.058], ["Ga", 0.0008, 0.8346, 0.0577], ["Ga", 0.0002, 0.3334, 0.0574], ["N", 0.0, 0.5, 0.072], ["N", 0.1667, 0.8333, 0.072], ["N", 0.0, 0.0, 0.072], ["N", 0.1667, 0.3333, 0.072], ["N", 0.3333, 0.6667, 0.072], ["N", 0.3333, 0.1667, 0.072], ["N", 0.5, 0.5, 0.072], ["N", 0.6667, 0.8333, 0.072], ["N", 0.5, 0.0, 0.072], ["N", 0.6667, 0.3333, 0.072], ["N", 0.8333, 0.6667, 0.072], ["N", 0.8333, 0.1667, 0.072], ["Ga", 0.0, 0.5, 0.1156], ["Ga", 0.1667, 0.8333, 0.1156], ["Ga", 0.0, 0.0, 0.1156], ["Ga", 0.1667, 0.3333, 0.1156], ["Ga", 0.3333, 0.6667, 0.1156], ["Ga", 0.3333, 0.1667, 0.1156], ["Ga", 0.5, 0.5, 0.1156], ["Ga", 0.6667, 0.8333, 0.1156], ["Ga", 0.5, 0.0, 0.1156], ["Ga", 0.6667, 0.3333, 0.1156], ["Ga", 0.8333, 0.6667, 0.1156], ["Ga", 0.8333, 0.1667, 0.1156], ["N", 0.1667, 0.6667, 0.1298], ["N", 0.3333, 1.0, 0.1298], ["N", 0.1667, 0.1667, 0.1298], ["N", 0.3333, 0.5, 0.1298], ["N", 0.5, 0.8333, 0.1298], ["N", 0.5, 0.3333, 0.1298], ["N", 0.6667, 0.6667, 0.1298], ["N", 0.8333, 1.0, 0.1298], ["N", 0.6667, 0.1667, 0.1298], ["N", 0.8333, 0.5, 0.1298], ["N", 0.0, 0.8333, 0.1298], ["N", 1.0, 0.3333, 0.1298], ["Ga", 0.1667, 0.6667, 0.1734], ["Ga", 0.3333, 1.0, 0.1734], ["Ga", 0.1667, 0.1667, 0.1734], ["Ga", 0.3333, 0.5, 0.1734], ["Ga", 0.5, 0.8333, 0.1734], ["Ga", 0.5, 0.3333, 0.1734], ["Ga", 0.6667, 0.6667, 0.1734], ["Ga", 0.8333, 1.0, 0.1734], ["Ga", 0.6667, 0.1667, 0.1734], ["Ga", 0.8333, 0.5, 0.1734], ["Ga", 0.0, 0.8333, 0.1734], ["Ga", 1.0, 0.3333, 0.1734], ["N", 0.0, 0.5, 0.1876], ["N", 0.1667, 0.8333, 0.1876], ["N", 0.0, 0.0, 0.1876], ["N", 0.1667, 0.3333, 0.1876], ["N", 0.3333, 0.6667, 0.1876], ["N", 0.3333, 0.1667, 0.1876], ["N", 0.5, 0.5, 0.1876], ["N", 0.6667, 0.8333, 0.1876], ["N", 0.5, 0.0, 0.1876], ["N", 0.6667, 0.3333, 0.1876], ["N", 0.8333, 0.6667, 0.1876], ["N", 0.8333, 0.1667, 0.1876], ["Ga", 0.0, 0.5, 0.2312], ["Ga", 0.1667, 0.8333, 0.2312], ["Ga", 0.0, 0.0, 0.2312], ["Ga", 0.1667, 0.3333, 0.2312], ["Ga", 0.3333, 0.6667, 0.2312], ["Ga", 0.3333, 0.1667, 0.2312], ["Ga", 0.5, 0.5, 0.2312], ["Ga", 0.6667, 0.8333, 0.2312], ["Ga", 0.5, 0.0, 0.2312], ["Ga", 0.6667, 0.3333, 0.2312], ["Ga", 0.8333, 0.6667, 0.2312], ["Ga", 0.8333, 0.1667, 0.2312], ["N", 0.1667, 0.6667, 0.2454], ["N", 0.3333, 1.0, 0.2454], ["N", 0.1667, 0.1667, 0.2454], ["N", 0.3333, 0.5, 0.2454], ["N", 0.5, 0.8333, 0.2454], ["N", 0.5, 0.3333, 0.2454], ["N", 0.6667, 0.6667, 0.2454], ["N", 0.8333, 1.0, 0.2454], ["N", 0.6667, 0.1667, 0.2454], ["N", 0.8333, 0.5, 0.2454], ["N", 0.0, 0.8333, 0.2454], ["N", 1.0, 0.3333, 0.2454], ["H", 0.3333, 1.0, 0.2681], ["H", 0.1667, 0.1667, 0.2681], ["H", 0.3333, 0.5, 0.2681], ["H", 0.5, 0.8333, 0.2681], ["H", 0.6667, 0.6667, 0.2681], ["H", 0.6667, 0.1667, 0.2681], ["H", 0.8333, 0.5, 0.2681], ["H", 0.0, 0.8333, 0.2681], ["H", 1.0, 0.3333, 0.2681], ["O", 0.8266, 0.1678, 0.958], ["Sc", 0.7969, 0.3595, 0.8127], ["Sc", 0.7715, 0.038, 0.8175], ["O", 0.1759, 0.3328, 0.9581], ["Y", 0.1005, 0.0926, 0.8028], ["O", 0.0161, 0.8356, 0.7125], ["Sc", 0.0169, 0.6792, 0.9397], ["O", 0.5348, 0.8731, 0.7363], ["O", 0.126, 0.6406, 0.7234], ["O", 0.4322, 0.5962, 0.8376], ["O", 0.7318, 0.6538, 0.8468], ["O", 0.4204, 0.9332, 0.7866], ["O", 0.5975, 0.9416, 0.841], ["Sc", 0.9954, 0.1529, 0.6931], ["Y", 0.6588, 0.8082, 0.8708], ["O", 0.8241, 0.216, 0.8373], ["O", 0.1645, 0.1656, 0.7146], ["O", 0.6599, 0.3303, 0.9599], ["Sc", 0.8154, 0.3249, 0.9403], ["O", 0.7792, 0.5812, 0.7786], ["O", 0.2901, 0.0987, 0.7924], ["Y", 0.7341, 0.839, 0.7537], ["O", 0.115, 0.4417, 0.8402], ["Sc", 0.8383, 0.0182, 0.9322], ["O", 0.3328, 0.8502, 0.9037], ["O", 0.6673, 0.1596, 0.7174], ["O", 0.864, 0.9592, 0.8402], ["O", 0.8298, 0.9758, 0.7129], ["O", 0.9381, 0.4199, 0.7778], ["Y", 0.7942, 0.513, 0.8735], ["O", 0.5116, 0.023, 0.6646], ["O", 0.3016, 0.625, 0.7767], ["Sc", 0.4702, 0.2346, 0.8124], ["O", 0.4291, 0.3547, 0.8384], ["O", 0.0027, 0.1465, 0.9047], ["O", 0.7968, 0.4425, 0.7222], ["O", 0.3545, 0.0048, 0.7209], ["Y", 0.9007, 0.7469, 0.8119], ["O", 0.1127, 0.7598, 0.7806], ["Sc", 0.3255, 0.0006, 0.9312], ["O", 0.0882, 0.9135, 0.8336], ["O", 0.3319, 0.1529, 0.6683], ["Sc", 0.1822, 0.0084, 0.7014], ["O", 0.1626, 0.5086, 0.8979], ["O", 0.3387, 0.3271, 0.9079], ["O", 0.2554, 0.7512, 0.8364], ["O", 0.3437, 0.669, 0.9588], ["O", 0.4946, 0.474, 0.6654], ["O", 0.012, 0.9973, 0.6662], ["Sc", 0.3333, 0.3355, 0.6937], ["O", 0.8293, 0.1562, 0.6655], ["Y", 0.1748, 0.5217, 0.6926], ["Y", 0.108, 0.5733, 0.8054], ["Sc", 0.8491, 0.8211, 0.6884], ["O", 0.6755, 0.9958, 0.9011], ["Y", 0.2958, 0.7979, 0.7467], ["O", 0.8243, 0.8487, 0.9032], ["Y", 0.6102, 0.1257, 0.8713], ["O", 0.1715, 0.8463, 0.9581], ["O", 0.9216, 0.5533, 0.8302], ["O", 0.8592, 0.679, 0.96], ["O", 0.5004, 0.4963, 0.9581], ["O", 0.9793, 0.4966, 0.9579], ["Sc", 0.568, 0.0552, 0.7575], ["O", 0.6603, 0.4931, 0.9093], ["O", 0.8155, 0.3255, 0.8951], ["O", 0.6288, 0.2622, 0.7782], ["Sc", 0.8304, 0.3292, 0.686], ["Sc", 0.4988, 0.1596, 0.6931], ["O", 0.7246, 0.665, 0.7213], ["Y", 0.0136, 0.9766, 0.8755], ["Sc", 0.2607, 0.3902, 0.835], ["Sc", 0.6313, 0.4246, 0.7542], ["O", 0.4059, 0.0841, 0.8442], ["O", 0.4842, 0.1772, 0.9035], ["Sc", 0.5707, 0.5592, 0.8182], ["O", 0.1892, 0.3201, 0.7927], ["O", 0.1543, 0.1909, 0.8511], ["Sc", 0.6629, 0.5028, 0.6892], ["O", 0.5167, 0.6837, 0.9066], ["O", 0.199, 0.0432, 0.9028], ["Y", 0.4993, 0.8503, 0.9331], ["O", 0.8169, 0.6513, 0.6637], ["O", 0.6882, 0.8274, 0.6637], ["O", 0.0083, 0.6701, 0.8947], ["O", 0.7564, 0.0894, 0.7728], ["Sc", 0.347, 0.2033, 0.8755], ["O", 0.9958, 0.0204, 0.958], ["O", 0.9889, 0.4768, 0.6636], ["Y", 0.6871, 0.672, 0.9351], ["Sc", 0.262, 0.9257, 0.816], ["Y", 0.9493, 0.6555, 0.7412], ["Sc", 0.8476, 0.2802, 0.7479], ["Y", 0.3176, 0.5043, 0.9283], ["O", 0.6528, 0.3267, 0.8422], ["Sc", 0.1636, 0.1702, 0.9355], ["O", 0.3085, 0.4651, 0.7208], ["O", 0.5071, 0.3388, 0.7154], ["O", 0.6804, 0.8529, 0.9585], ["Y", 0.448, 0.7715, 0.8121], ["Y", 0.9946, 0.3087, 0.8767], ["O", 0.6272, 0.7516, 0.796], ["Sc", 0.3222, 0.459, 0.764], ["O", 0.9722, 0.3086, 0.7143], ["O", 0.3313, 0.6821, 0.6659], ["O", 0.4774, 0.0049, 0.9584], ["O", 0.9244, 0.9148, 0.7793], ["Sc", 0.5104, 0.3362, 0.9338], ["O", 0.3308, 0.1662, 0.9577], ["O", 0.664, 0.3308, 0.6654], ["Sc", 0.193, 0.688, 0.8802], ["O", 0.486, 0.4375, 0.7793], ["O", 0.1654, 0.325, 0.6667], ["Y", 0.6302, 0.9512, 0.6913]]}, "structure_after_r2scan": {"lattice_angstrom": [[9.567, 5.524, 0.0], [-9.567, 5.524, 0.0], [0.0, 0.0, 44.934]], "sites_fractional": [["Ga", 0.9977, 0.4976, 0.623], ["Ga", 0.167, 0.831, 0.6168], ["Ga", 0.0026, 0.0016, 0.626], ["Ga", 0.1662, 0.3345, 0.6255], ["Ga", 0.3381, 0.671, 0.626], ["Ga", 0.3315, 0.167, 0.6268], ["Ga", 0.4971, 0.4989, 0.6243], ["Ga", 0.6675, 0.8306, 0.6249], ["Ga", 0.5018, 0.0012, 0.6254], ["Ga", 0.6637, 0.3317, 0.6229], ["Ga", 0.8312, 0.6637, 0.6233], ["Ga", 0.833, 0.1634, 0.6242], ["N", 0.1665, 0.6645, 0.6095], ["N", 0.3336, 0.0013, 0.6108], ["N", 0.1674, 0.1671, 0.6111], ["N", 0.3318, 0.5011, 0.6105], ["N", 0.5034, 0.8366, 0.6104], ["N", 0.496, 0.3297, 0.6101], ["N", 0.6647, 0.6641, 0.6096], ["N", 0.8361, 0.9984, 0.6104], ["N", 0.6677, 0.1667, 0.6099], ["N", 0.8316, 0.4985, 0.6092], ["N", 0.9999, 0.8337, 0.6103], ["N", 0.9995, 0.3308, 0.6098], ["Ga", 0.1671, 0.6645, 0.5658], ["Ga", 0.3358, 0.0027, 0.5664], ["Ga", 0.167, 0.1671, 0.5675], ["Ga", 0.3329, 0.5, 0.5672], ["Ga", 0.5007, 0.8338, 0.5672], ["Ga", 0.4992, 0.333, 0.5669], ["Ga", 0.6656, 0.6663, 0.5666], ["Ga", 0.8336, 0.9998, 0.5671], ["Ga", 0.6673, 0.1667, 0.5667], ["Ga", 0.8329, 0.4996, 0.5662], ["Ga", 0.9982, 0.8338, 0.5661], ["Ga", 0.0001, 0.3322, 0.5668], ["N", 0.0, 0.5, 0.5524], ["N", 0.1667, 0.8333, 0.5524], ["N", 0.0, 0.0, 0.5524], ["N", 0.1667, 0.3333, 0.5524], ["N", 0.3333, 0.6667, 0.5524], ["N", 0.3333, 0.1667, 0.5524], ["N", 0.5, 0.5, 0.5524], ["N", 0.6667, 0.8333, 0.5524], ["N", 0.5, 0.0, 0.5524], ["N", 0.6667, 0.3333, 0.5524], ["N", 0.8333, 0.6667, 0.5524], ["N", 0.8333, 0.1667, 0.5524], ["Ga", 0.0, 0.5, 0.5088], ["Ga", 0.1667, 0.8333, 0.5088], ["Ga", 0.0, 0.0, 0.5088], ["Ga", 0.1667, 0.3333, 0.5088], ["Ga", 0.3333, 0.6667, 0.5088], ["Ga", 0.3333, 0.1667, 0.5088], ["Ga", 0.5, 0.5, 0.5088], ["Ga", 0.6667, 0.8333, 0.5088], ["Ga", 0.5, 0.0, 0.5088], ["Ga", 0.6667, 0.3333, 0.5088], ["Ga", 0.8333, 0.6667, 0.5088], ["Ga", 0.8333, 0.1667, 0.5088], ["N", 0.1667, 0.6667, 0.4946], ["N", 0.3333, 1.0, 0.4946], ["N", 0.1667, 0.1667, 0.4946], ["N", 0.3333, 0.5, 0.4946], ["N", 0.5, 0.8333, 0.4946], ["N", 0.5, 0.3333, 0.4946], ["N", 0.6667, 0.6667, 0.4946], ["N", 0.8333, 1.0, 0.4946], ["N", 0.6667, 0.1667, 0.4946], ["N", 0.8333, 0.5, 0.4946], ["N", 0.0, 0.8333, 0.4946], ["N", 1.0, 0.3333, 0.4946], ["Ga", 0.1667, 0.6667, 0.451], ["Ga", 0.3333, 1.0, 0.451], ["Ga", 0.1667, 0.1667, 0.451], ["Ga", 0.3333, 0.5, 0.451], ["Ga", 0.5, 0.8333, 0.451], ["Ga", 0.5, 0.3333, 0.451], ["Ga", 0.6667, 0.6667, 0.451], ["Ga", 0.8333, 1.0, 0.451], ["Ga", 0.6667, 0.1667, 0.451], ["Ga", 0.8333, 0.5, 0.451], ["Ga", 0.0, 0.8333, 0.451], ["Ga", 1.0, 0.3333, 0.451], ["N", 0.0, 0.5, 0.4368], ["N", 0.1667, 0.8333, 0.4368], ["N", 0.0, 0.0, 0.4368], ["N", 0.1667, 0.3333, 0.4368], ["N", 0.3333, 0.6667, 0.4368], ["N", 0.3333, 0.1667, 0.4368], ["N", 0.5, 0.5, 0.4368], ["N", 0.6667, 0.8333, 0.4368], ["N", 0.5, 0.0, 0.4368], ["N", 0.6667, 0.3333, 0.4368], ["N", 0.8333, 0.6667, 0.4368], ["N", 0.8333, 0.1667, 0.4368], ["Ga", 0.0, 0.5, 0.3932], ["Ga", 0.1667, 0.8333, 0.3932], ["Ga", 0.0, 0.0, 0.3932], ["Ga", 0.1667, 0.3333, 0.3932], ["Ga", 0.3333, 0.6667, 0.3932], ["Ga", 0.3333, 0.1667, 0.3932], ["Ga", 0.5, 0.5, 0.3932], ["Ga", 0.6667, 0.8333, 0.3932], ["Ga", 0.5, 0.0, 0.3932], ["Ga", 0.6667, 0.3333, 0.3932], ["Ga", 0.8333, 0.6667, 0.3932], ["Ga", 0.8333, 0.1667, 0.3932], ["N", 0.1667, 0.6667, 0.379], ["N", 0.3333, 1.0, 0.379], ["N", 0.1667, 0.1667, 0.379], ["N", 0.3333, 0.5, 0.379], ["N", 0.5, 0.8333, 0.379], ["N", 0.5, 0.3333, 0.379], ["N", 0.6667, 0.6667, 0.379], ["N", 0.8333, 1.0, 0.379], ["N", 0.6667, 0.1667, 0.379], ["N", 0.8333, 0.5, 0.379], ["N", 0.0, 0.8333, 0.379], ["N", 1.0, 0.3333, 0.379], ["H", 0.3333, 1.0, 0.3563], ["H", 0.1667, 0.1667, 0.3563], ["H", 0.3333, 0.5, 0.3563], ["H", 0.5, 0.8333, 0.3563], ["H", 0.6667, 0.6667, 0.3563], ["H", 0.6667, 0.1667, 0.3563], ["H", 0.8333, 0.5, 0.3563], ["H", 0.0, 0.8333, 0.3563], ["H", 1.0, 0.3333, 0.3563], ["Ga", 0.9994, 0.4999, 0.0001], ["Ga", 0.1686, 0.8369, 1.0], ["Ga", 0.9995, 0.0009, 0.9997], ["Ga", 0.1678, 0.3338, 0.0002], ["Ga", 0.3344, 0.6673, 0.0005], ["Ga", 0.3328, 0.166, 0.0003], ["Ga", 0.4992, 0.4996, 0.0], ["Ga", 0.6686, 0.8367, 0.0003], ["Ga", 0.4985, 0.0028, 0.9997], ["Ga", 0.6667, 0.3331, 0.0011], ["Ga", 0.8378, 0.6683, 0.0004], ["Ga", 0.8334, 0.1664, 0.0001], ["N", 0.1661, 0.6675, 0.0137], ["N", 0.3329, 0.0011, 0.0149], ["N", 0.1669, 0.1665, 0.0145], ["N", 0.3343, 0.5004, 0.0147], ["N", 0.5016, 0.8364, 0.0141], ["N", 0.4996, 0.3332, 0.0143], ["N", 0.6685, 0.668, 0.0134], ["N", 0.8343, 0.0018, 0.0146], ["N", 0.667, 0.1663, 0.0145], ["N", 0.8336, 0.5003, 0.0148], ["N", 0.0019, 0.8362, 0.0144], ["N", 0.0005, 0.3342, 0.0139], ["Ga", 0.1665, 0.6668, 0.0574], ["Ga", 0.3333, 0.0002, 0.0578], ["Ga", 0.1667, 0.1665, 0.0576], ["Ga", 0.3335, 0.4999, 0.0578], ["Ga", 0.5004, 0.8341, 0.0575], ["Ga", 0.4997, 0.3332, 0.0577], ["Ga", 0.6669, 0.6669, 0.0573], ["Ga", 0.8337, 0.0004, 0.0578], ["Ga", 0.6665, 0.1662, 0.0577], ["Ga", 0.8335, 0.5001, 0.0579], ["Ga", 0.0005, 0.8342, 0.0576], ["Ga", 0.0002, 0.3335, 0.0575], ["N", 0.0, 0.5, 0.072], ["N", 0.1667, 0.8333, 0.072], ["N", 0.0, 0.0, 0.072], ["N", 0.1667, 0.3333, 0.072], ["N", 0.3333, 0.6667, 0.072], ["N", 0.3333, 0.1667, 0.072], ["N", 0.5, 0.5, 0.072], ["N", 0.6667, 0.8333, 0.072], ["N", 0.5, 0.0, 0.072], ["N", 0.6667, 0.3333, 0.072], ["N", 0.8333, 0.6667, 0.072], ["N", 0.8333, 0.1667, 0.072], ["Ga", 0.0, 0.5, 0.1156], ["Ga", 0.1667, 0.8333, 0.1156], ["Ga", 0.0, 0.0, 0.1156], ["Ga", 0.1667, 0.3333, 0.1156], ["Ga", 0.3333, 0.6667, 0.1156], ["Ga", 0.3333, 0.1667, 0.1156], ["Ga", 0.5, 0.5, 0.1156], ["Ga", 0.6667, 0.8333, 0.1156], ["Ga", 0.5, 0.0, 0.1156], ["Ga", 0.6667, 0.3333, 0.1156], ["Ga", 0.8333, 0.6667, 0.1156], ["Ga", 0.8333, 0.1667, 0.1156], ["N", 0.1667, 0.6667, 0.1298], ["N", 0.3333, 1.0, 0.1298], ["N", 0.1667, 0.1667, 0.1298], ["N", 0.3333, 0.5, 0.1298], ["N", 0.5, 0.8333, 0.1298], ["N", 0.5, 0.3333, 0.1298], ["N", 0.6667, 0.6667, 0.1298], ["N", 0.8333, 1.0, 0.1298], ["N", 0.6667, 0.1667, 0.1298], ["N", 0.8333, 0.5, 0.1298], ["N", 0.0, 0.8333, 0.1298], ["N", 1.0, 0.3333, 0.1298], ["Ga", 0.1667, 0.6667, 0.1734], ["Ga", 0.3333, 1.0, 0.1734], ["Ga", 0.1667, 0.1667, 0.1734], ["Ga", 0.3333, 0.5, 0.1734], ["Ga", 0.5, 0.8333, 0.1734], ["Ga", 0.5, 0.3333, 0.1734], ["Ga", 0.6667, 0.6667, 0.1734], ["Ga", 0.8333, 1.0, 0.1734], ["Ga", 0.6667, 0.1667, 0.1734], ["Ga", 0.8333, 0.5, 0.1734], ["Ga", 0.0, 0.8333, 0.1734], ["Ga", 1.0, 0.3333, 0.1734], ["N", 0.0, 0.5, 0.1876], ["N", 0.1667, 0.8333, 0.1876], ["N", 0.0, 0.0, 0.1876], ["N", 0.1667, 0.3333, 0.1876], ["N", 0.3333, 0.6667, 0.1876], ["N", 0.3333, 0.1667, 0.1876], ["N", 0.5, 0.5, 0.1876], ["N", 0.6667, 0.8333, 0.1876], ["N", 0.5, 0.0, 0.1876], ["N", 0.6667, 0.3333, 0.1876], ["N", 0.8333, 0.6667, 0.1876], ["N", 0.8333, 0.1667, 0.1876], ["Ga", 0.0, 0.5, 0.2312], ["Ga", 0.1667, 0.8333, 0.2312], ["Ga", 0.0, 0.0, 0.2312], ["Ga", 0.1667, 0.3333, 0.2312], ["Ga", 0.3333, 0.6667, 0.2312], ["Ga", 0.3333, 0.1667, 0.2312], ["Ga", 0.5, 0.5, 0.2312], ["Ga", 0.6667, 0.8333, 0.2312], ["Ga", 0.5, 0.0, 0.2312], ["Ga", 0.6667, 0.3333, 0.2312], ["Ga", 0.8333, 0.6667, 0.2312], ["Ga", 0.8333, 0.1667, 0.2312], ["N", 0.1667, 0.6667, 0.2454], ["N", 0.3333, 1.0, 0.2454], ["N", 0.1667, 0.1667, 0.2454], ["N", 0.3333, 0.5, 0.2454], ["N", 0.5, 0.8333, 0.2454], ["N", 0.5, 0.3333, 0.2454], ["N", 0.6667, 0.6667, 0.2454], ["N", 0.8333, 1.0, 0.2454], ["N", 0.6667, 0.1667, 0.2454], ["N", 0.8333, 0.5, 0.2454], ["N", 0.0, 0.8333, 0.2454], ["N", 1.0, 0.3333, 0.2454], ["H", 0.3333, 1.0, 0.2681], ["H", 0.1667, 0.1667, 0.2681], ["H", 0.3333, 0.5, 0.2681], ["H", 0.5, 0.8333, 0.2681], ["H", 0.6667, 0.6667, 0.2681], ["H", 0.6667, 0.1667, 0.2681], ["H", 0.8333, 0.5, 0.2681], ["H", 0.0, 0.8333, 0.2681], ["H", 1.0, 0.3333, 0.2681], ["O", 0.8296, 0.1693, 0.9585], ["Sc", 0.8129, 0.3423, 0.8095], ["Sc", 0.8, 0.0466, 0.8135], ["O", 0.1801, 0.3306, 0.9597], ["Y", 0.1274, 0.1513, 0.8081], ["O", 0.997, 0.8585, 0.722], ["Sc", 0.0164, 0.6751, 0.9384], ["O", 0.5278, 0.9094, 0.7378], ["O", 0.1421, 0.6725, 0.7208], ["O", 0.4838, 0.6571, 0.8379], ["O", 0.7682, 0.6753, 0.8451], ["O", 0.426, 0.9734, 0.7877], ["O", 0.6172, 0.9782, 0.8405], ["Sc", 0.9933, 0.1625, 0.6939], ["Y", 0.6614, 0.8288, 0.8706], ["O", 0.9103, 0.2531, 0.8293], ["O", 0.1629, 0.1772, 0.7151], ["O", 0.6655, 0.3245, 0.9601], ["Sc", 0.8227, 0.3249, 0.9388], ["O", 0.8011, 0.661, 0.7777], ["O", 0.3053, 0.1401, 0.7958], ["Y", 0.798, 0.8562, 0.7565], ["O", 0.1774, 0.5057, 0.8487], ["Sc", 0.838, 0.0169, 0.9329], ["O", 0.3269, 0.8394, 0.9045], ["O", 0.668, 0.1785, 0.7165], ["O", 0.8689, 0.991, 0.8482], ["O", 0.8278, 0.9828, 0.7145], ["O", 0.9514, 0.4626, 0.7744], ["Y", 0.7958, 0.5039, 0.8716], ["O", 0.5093, 0.0269, 0.6656], ["O", 0.3207, 0.6639, 0.7761], ["Sc", 0.4954, 0.2628, 0.8141], ["O", 0.4869, 0.4169, 0.8333], ["O", 0.0064, 0.1435, 0.9057], ["O", 0.805, 0.4561, 0.7211], ["O", 0.3464, 0.0263, 0.7215], ["Y", 0.9481, 0.7366, 0.8148], ["O", 0.1176, 0.7698, 0.7815], ["Sc", 0.3237, 0.993, 0.9319], ["O", 0.0951, 0.9422, 0.8334], ["O", 0.3263, 0.1593, 0.6686], ["Sc", 0.1698, 0.015, 0.7027], ["O", 0.1515, 0.5019, 0.9036], ["O", 0.3442, 0.3277, 0.9101], ["O", 0.262, 0.7737, 0.8349], ["O", 0.3479, 0.6657, 0.9604], ["O", 0.4926, 0.4798, 0.6647], ["O", 0.0106, 0.996, 0.6676], ["Sc", 0.3319, 0.346, 0.6936], ["O", 0.8297, 0.1603, 0.6657], ["Y", 0.1748, 0.5341, 0.6923], ["Y", 0.131, 0.5701, 0.8062], ["Sc", 0.8399, 0.8248, 0.6891], ["O", 0.671, 0.9934, 0.9029], ["Y", 0.3027, 0.8279, 0.7476], ["O", 0.8208, 0.8473, 0.9044], ["Y", 0.6103, 0.1271, 0.8737], ["O", 0.1672, 0.8399, 0.9585], ["O", 0.937, 0.543, 0.8302], ["O", 0.8591, 0.6764, 0.9594], ["O", 0.506, 0.4944, 0.9587], ["O", 0.9786, 0.4964, 0.9584], ["Sc", 0.5706, 0.0945, 0.7578], ["O", 0.6684, 0.4851, 0.9092], ["O", 0.8228, 0.3157, 0.8934], ["O", 0.6319, 0.3127, 0.7771], ["Sc", 0.8282, 0.3324, 0.6842], ["Sc", 0.4923, 0.1664, 0.6926], ["O", 0.7182, 0.6548, 0.7197], ["Y", 0.0045, 0.9638, 0.8775], ["Sc", 0.3187, 0.4479, 0.8393], ["Sc", 0.6343, 0.4682, 0.7504], ["O", 0.4105, 0.1061, 0.8468], ["O", 0.481, 0.1714, 0.9056], ["Sc", 0.6173, 0.62, 0.8135], ["O", 0.2232, 0.3891, 0.7983], ["O", 0.1932, 0.2425, 0.8545], ["Sc", 0.6636, 0.5077, 0.6865], ["O", 0.5154, 0.6808, 0.9066], ["O", 0.1972, 0.0407, 0.9039], ["Y", 0.496, 0.8434, 0.9335], ["O", 0.8258, 0.6643, 0.6638], ["O", 0.6846, 0.8342, 0.6653], ["O", 0.007, 0.6649, 0.893], ["O", 0.7549, 0.1613, 0.7781], ["Sc", 0.339, 0.1966, 0.8785], ["O", 0.9957, 0.0192, 0.959], ["O", 0.9886, 0.4849, 0.6633], ["Y", 0.6861, 0.6671, 0.9334], ["Sc", 0.2752, 0.9578, 0.8176], ["Y", 0.9624, 0.6597, 0.7414], ["Sc", 0.849, 0.3159, 0.7456], ["Y", 0.3175, 0.502, 0.9298], ["O", 0.6738, 0.3098, 0.8411], ["Sc", 0.163, 0.1681, 0.9367], ["O", 0.3062, 0.4768, 0.7201], ["O", 0.5101, 0.353, 0.715], ["O", 0.6807, 0.8487, 0.9588], ["Y", 0.4684, 0.8174, 0.8109], ["Y", 0.0179, 0.3103, 0.8748], ["O", 0.6647, 0.8236, 0.7955], ["Sc", 0.3358, 0.4995, 0.7631], ["O", 0.9735, 0.3211, 0.7135], ["O", 0.3322, 0.6876, 0.6653], ["O", 0.474, 0.9975, 0.9592], ["O", 0.936, 0.0256, 0.7844], ["Sc", 0.5141, 0.3324, 0.935], ["O", 0.3311, 0.1615, 0.9586], ["O", 0.6618, 0.3352, 0.6646], ["Sc", 0.1923, 0.6733, 0.8787], ["O", 0.5147, 0.5156, 0.7743], ["O", 0.1627, 0.3302, 0.6668], ["Y", 0.6297, 0.9614, 0.6942]]}, "definitions": "The barrier for holes is the channel's valence edge less the insulator's, and that for electrons is the insulator's conduction edge less the channel's. By our own rule, the glass's valence edge passes over one filled level for every 20 anions, which in oxides usually puts it 0.2 to 0.7 eV under the highest, and with nitrogen can put it further. Its conduction edge passes over up to as many empty levels that are spread over fewer than ten atoms.", "run_times": ["r²SCAN and HSE06 on the channel's crystal (4 atoms): 11 s on 16 vCPUs (Intel Xeon).", "melt, quench and vibrations of the glass with PET-MAD, 6 runs (100 atoms): 2,386 to 2,491 s each on 4 vCPUs (AMD EPYC).", "r²SCAN relaxation of the glass in the DFT code, 6 runs (100 atoms): 140 to 402 s each on 16 vCPUs (AMD EPYC, Intel Xeon).", "levels of the glass in the DFT code, once with HSE06 and twice with dielectric-dependent PBE0, 6 runs (100 atoms): 221 to 456 s each on 16 vCPUs (AMD EPYC, Intel Xeon).", "melt and quench of the insulator on the channel with PET-MAD, 10 runs (282 atoms): 940 to 3,531 s each on 16 vCPUs (AMD EPYC, Intel Xeon).", "r²SCAN relaxation of the stack in the DFT code, 10 runs (372 atoms): 369 to 1,076 s each on 16 vCPUs (AMD EPYC, Intel Xeon)."]}